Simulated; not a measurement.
{"formula": "Sr2InSn2", "space_group": "C2/m", "property": "optical response and colour of a metal", "method": {"name": "r²SCAN", "program": "dft", "known_error": "In our tests on 21 metals, its reflectance near 633 nm missed the measured one by 4 percentage points in the median, but by 19 to 28 in copper, TiN and AuAl₂, and in an earlier test by 38 in VN."}, "notes": ["The spectrum is that of independent particles, without local fields or spin–orbit coupling. The free electrons' damping isn't calculated, but taken as 0.1 eV. The transitions between bands are smeared by 0.1 eV, and their lifetimes, which would smooth peaks and dips, are left out.", "A reflectance is a flat surface's at normal incidence, and the colour is that of its mirror reflection in daylight. They and ε are means over polarisations. The film is free-standing and has that mean ε, and the sunlight is AM1.5G. The sphere is far smaller than the wavelength, and a value for a range is a mean over photon energy."], "caution": "Some of these results are doubtful; see the notes after them.", "values": {"unscreened_plasma_energy_of_free_electrons_eV": null, "polarisation_of_plasmon_and_onset": "none, as they are those of the mean ε", "lowest_plasmon_eV": null, "interband_onset_eV": null, "reflectance_percent": {"450 nm": 57, "550 nm": 52, "633 nm": 49, "650 nm": 50}, "permittivity_at_633_nm": {"ε1": 7.2, "ε2": 19}, "interband_ε2": {"0.5 eV": 36, "0.75 eV": 21, "1 eV": 22, "1.25 eV": 18, "1.5 eV": 20, "2 eV": 19, "3 eV": 15, "5 eV": 5.0}, "colour_CIELAB": {"L*": 77, "a*": -2, "b*": -5, "C*": 6}, "sunlight_absorbed_by_an_opaque_piece_percent": 49, "daylight_through_a_10_nm_film_percent": 20, "width_of_hyperbolic_range_eV": 0.0, "absorption_of_a_small_sphere_in_water_um2_per_um3": {"400 to 700 nm": 12, "700 to 1350 nm": 4.6}, "mean_interband_ε2_from_800_to_2500_nm": 21}, "structure": {"cell": {"a": 12.509, "b": 4.944, "c": 11.664, "beta": 116.14}, "sites": [["Sr", "4i", 0.0054, 0, 0.1732], ["Sr", "4i", 0.178, 0, 0.6051], ["In", "4i", 0.3045, 0, 0.1533], ["Sn", "4i", 0.3471, 0, 0.9214], ["Sn", "4i", 0.4638, 0, 0.6071]], "relaxed_in": "r²SCAN", "starting_structure": "a calculated one from the Alexandria database"}, "ground_state": {"method": "r²SCAN", "program": "dft", "energy_above_hull_meV_per_atom": 43, "magnetic_order": "none"}, "notes_on_the_results": {"notes": ["In this method it is a semimetal, whose few free carriers depend on how the Fermi level is smeared. Their plasma energy comes out about 1.5 eV (1.6 along b, 1.5 at 24° from c and 1.3 at 50° from a), which is too rough to count as a value, and the plasmon gets none either.", "Up to 8 eV, the mean ε₂ of the transitions between bands has a local peak of 25 at 2.4 eV. It is already over 1 at 0.3 eV, the lowest energy that is looked at, so no onset is given.", "At 633 nm, by axis, ε is 2.8 + 24i perpendicular to the ab plane, 7.0 + 15i along b and 12 + 19i along a. Depending on the polarisation, the reflectance runs from 44 to 55%, a contrast of 11 points.", "The absorption of a small sphere of it in water has no strong, clear peak between 0.5 and 5 eV, but rises to 108 μm² per μm³ by 5 eV. The sphere's plasmon needs ε₁ near −3.5 and a small ε₂.", "From 2.32 eV to 2.85 eV, ε₁ is negative for one polarisation and positive for another, and that is the widest of several such stretches. But to count as hyperbolic it has to be larger in size than ε₂ in both, and no such range is 0.05 eV wide. Within that stretch it comes nearest at 2.50 eV, where ε is −7.0 + 24i at 39° from c and 5.7 + 20i along b."]}, "run_times": {"this_property": ["r²SCAN single point with independent-particle optics (10 atoms, 200 k-points, 100-point k-mesh for the optics, 169 bands, k·p interpolation between the k-points): 54 s on 16 vCPUs (AMD EPYC)."]}}